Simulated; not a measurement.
{"formula": "Ca2Pd2Cu", "space_group": "Immm", "property": "electric field gradients and quadrupole couplings", "method": {"name": "r²SCAN", "program": "our DFT code", "known_error": "In our tests on 74 crystals, 83 quadrupole couplings of various elements lay typically 10% from the measured ones, and within 25% four times in five, though small ones can be far off."}, "notes": ["The gradients are for atoms at rest. Vzz is the tensor's principal value of largest size. A coupling is the size of eQVzz/h, for the isotope's tabulated quadrupole moment Q (Stone, IAEA, INDC(NDS)-0833, 2021).", "The gradient at Pd is what is left of large parts that cancel. In our repeats of gradients over 0.3 × 10²¹ V/m² that passed our other checks, our DFT code's and VASP's sizes differed by over a quarter at 3 of 36 sites of Pd and 12 of 55 of Pt."], "caution": "Some of these results are doubtful; see the notes after them.", "values": {"sites": {"Ca": {"Vzz_1e21_V_per_m2": -2.05, "asymmetry": 0.95, "isotope": "43Ca", "quadrupole_coupling_size_MHz": 2.02, "highest_NQR_line_MHz": 0.391}, "Pd": {"Vzz_1e21_V_per_m2": 12.5, "asymmetry": 0.96, "isotope": "105Pd", "quadrupole_coupling_size_MHz": 200, "highest_NQR_line_MHz": 53.2}, "Cu": {"Vzz_1e21_V_per_m2": 4.94, "asymmetry": 0.76, "Vzz_axis": "along c", "isotope": "63Cu", "quadrupole_coupling_size_MHz": 26.3, "highest_NQR_line_MHz": 14.3}}}, "structure": {"cell": {"a": 4.26, "b": 5.615, "c": 8.583}, "sites": [["Ca", "4i", 0, 0, 0.3017], ["Pd", "4g", 0, 0.2541, 0], ["Cu", "2b", 0, 0.5, 0.5]], "relaxed_in": "r²SCAN", "starting_structure": "a calculated one from the Alexandria database"}, "ground_state": {"method": "r²SCAN", "program": "our DFT code", "energy_above_hull_meV_per_atom": 0, "magnetic_order": "none"}, "notes_on_the_results": {"notes": ["By Löwdin's projections, Cu's d orbitals hold 9.79 electrons, and dxy + dx²−y² − (dxz + dyz)/2 − dz² is −0.02, with z along the axis of Vzz. These counts move charge from anions to cations, so they compare only between sites with like neighbours, and to about 0.03 electron. A positive imbalance makes Vzz more positive, but uneven p orbitals, which aren't counted, often outweigh it.", "At Ca and Pd, a coarser mesh of k-points may change the gradient by up to a quarter, or by 0.04 × 10²¹ V/m² where it is small.", "Where the asymmetry is near 1, Vzz's sign and axis say little."]}, "run_times": {"this_property": ["Our DFT code, r²SCAN single point with electric field gradients (5 atoms, 4,000 k-points): 15 s on 16 vCPUs (AMD EPYC).", "Our DFT code, r²SCAN single point with electric field gradients (5 atoms, 1,944 k-points): 26 s on 4 vCPUs (AMD EPYC).", "Our DFT code, r²SCAN single point (5 atoms, 864 k-points): 24 s on 4 vCPUs (AMD EPYC).", "Together these used 7.3 vCPU-minutes."]}}